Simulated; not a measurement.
{"formula": "AgAsS2", "space_group": "C2/c", "property": "relaxed structure and formation energy", "method": {"name": "r²SCAN", "program": "dft", "known_error": "On compounds other than oxides and halides in our tests, it missed measured formation enthalpies by 0.06 eV per atom and volumes by 1.6% on average. Its competing phases and elements may have used any of our builds. Put on one zero, their energies agreed within 0.13 meV per atom in nine of ten, but about one magnetic run in fifty ended in another state."}, "notes": ["The hull is built from a list of measured and predicted phases of these elements, in the same method. Most of those were relaxed by a learned potential and then loosely by DFT, which in a few left the potential's cell as it was.", "In our tests the cohesive energies of 22 transition metals missed by 0.4 eV per atom on average, and a compound carries its elements' errors in proportion.", "A label such as Ag1 counts that element's sites, in the structure's order.", "The formation energy is relative to fcc Ag, black As (not its usual form) and orthorhombic S₈.", "A real form can lie above another if it is made at high pressure or temperature. DFT can also misrank two forms, as r²SCAN puts rutile above anatase, and hcp Co above bcc.", "r²SCAN puts Cu's and Ag's filled d levels too high, so such a compound's gap is typically 0.6 to 1.1 eV too narrow, and can close."], "values": {"formation_energy_eV_per_atom": -0.165, "energy_above_hull_meV_per_atom": 11, "cohesive_energy_eV_per_atom": 3.08, "band_gap_eV": 1.82, "gap_is_direct": false, "least_direct_gap_eV": 1.9, "density_g_per_cm3": 4.78, "volume_Å3_per_atom": 21.46, "magnetic_order": "none", "dimensions_of_bonding": 3, "is_polar": false, "nearest_neighbours_Å": {"As–S": 2.23, "Ag–S": 2.53}, "neighbours": {"Ag1": "6 S (2 at 2.64, 2 at 2.84 and 2 at 3.09 Å)", "Ag2": "6 S (2 at 2.58, 2 at 2.68 and 2 at 3.22 Å)", "Ag3": "5 S (4 at 2.54 to 2.92 and 1 at 3.31 Å) [1 more S at 3.61 Å]", "Ag4": "6 S (4 at 2.53 to 2.83 and 2 at 3.33 to 3.39 Å) [AgS₆ octahedron, uneven bonds, angles 68 to 113°]", "As1, As2 and As3": "3 S at 2.23 to 2.37 Å [AsS₃ trigonal pyramid]", "S1": "1 As at 2.24 Å and 3 Ag (1 at 2.58, 1 at 2.59 and 1 at 2.67 Å)", "S2": "1 As at 2.25 Å and 4 Ag at 2.58 to 2.92 Å", "S3 and S5": "2 As at 2.30 to 2.34 Å (103° apart) and 3 Ag (1 at 2.64 to 2.83 and 2 at 3.22 to 3.39 Å)", "S4": "2 As at 2.31 and 2.37 Å (103° apart) and 2 Ag at 2.68 and 3.09 Å", "S6": "1 As at 2.23 Å and 2 Ag at 2.53 and 2.54 Å"}, "shortest_distances_of_other_pairs_Å": {"Ag–As": 3.6, "Ag–Ag": 3.62}, "lowest_mixture_of_other_formulas": [{"formula": "Ag3AsS3", "space_group": "C2/c", "share_of_atoms": 0.583, "formation_energy_eV_per_atom": -0.17, "structure_is_from": "the Materials Project"}, {"formula": "As2S3", "space_group": "P2_1/c", "share_of_atoms": 0.417, "formation_energy_eV_per_atom": -0.168, "structure_is_from": "the Materials Project"}], "energy_above_that_mixture_meV_per_atom": 4}, "measured": ["Measured at an unlisted temperature: a = 15.190 Å, b = 7.780 Å, c = 17.230 Å and β = 101.20° (Naturwissenschaften 51, 35, 1964; COD 9009932). The relaxed volume is 3.1% larger. In the measured cell, the relaxed fractional coordinates put every atom within 0.10 Å of its measured place.", "The measured standard entropy is 37.62 J/(K·mol of atoms), at 298 K (assessed by Robie and Hemingway, U.S. Geological Survey Bulletin 2131, 1995).", "Measured: band gap 1.95 eV (powder, diffuse reflectance absorption edge).", "Measured: density 4.88 g/cm³ (smithite, directly measured on mineral).", "Measured: density 4.9 g/cm³ (smithite).", "Measured: density 4.93 g/cm³ (smithite, calculated from X-ray cell).", "Measured: volume 20.81 Å³/atom (diffraction)."], "structure": {"cell": {"a": 15.256, "b": 7.884, "c": 17.439, "beta": 100.86}, "sites": [["Ag", "4e", 0, 0.1216, 0.25], ["Ag", "4e", 0, 0.6378, 0.25], ["Ag", "8f", 0.0671, 0.1166, 0.5793], ["Ag", "8f", 0.1427, 0.3855, 0.4119], ["As", "8f", 0.0932, 0.3832, 0.0876], ["As", "8f", 0.1721, 0.1142, 0.9201], ["As", "8f", 0.2469, 0.1405, 0.2311], ["S", "8f", 0.0017, 0.4078, 0.8967], ["S", "8f", 0.0687, 0.0917, 0.4126], ["S", "8f", 0.1262, 0.3267, 0.2207], ["S", "8f", 0.143, 0.1593, 0.7871], ["S", "8f", 0.2072, 0.4352, 0.5733], ["S", "8f", 0.2172, 0.032, 0.1111]], "relaxed_in": "r²SCAN", "before_relaxation": {"source": "a measured one from the Crystallography Open Database", "space_group": "C2/c", "cell": {"a": 15.19, "b": 7.78, "c": 17.23, "beta": 101.2}, "sites": [["Ag", "4e", 0, 0.1123, 0.25], ["Ag", "4e", 0, 0.626, 0.25], ["Ag", "8f", 0.0675, 0.1201, 0.5811], ["Ag", "8f", 0.1439, 0.3805, 0.4092], ["As", "8f", 0.0921, 0.3757, 0.0857], ["As", "8f", 0.1728, 0.1231, 0.9216], ["As", "8f", 0.247, 0.1364, 0.2339], ["S", "8f", 0.0015, 0.4115, 0.8987], ["S", "8f", 0.0701, 0.0859, 0.4137], ["S", "8f", 0.1267, 0.3264, 0.2208], ["S", "8f", 0.1427, 0.1645, 0.786], ["S", "8f", 0.2072, 0.445, 0.5725], ["S", "8f", 0.2167, 0.0316, 0.1125]]}}, "notes_on_the_results": {"notes": ["DFT reaches this structure both by itself and after a learned potential has taken the relaxation's first steps. No distortion of lower symmetry was looked for, except any that an order of spins or orbitals brings, so the crystal may be unstable against one.", "Its formula gives only the ratio of its atoms. Judged by their distances, some form As3S6 groups.", "Through its 5 to 6 S, each Ag shares edges with 3 to 5 Ag and 1 to 2 As, and corners with 2 to 5 Ag (Ag–S–Ag 88 to 157°) and 4 to 7 As. Through their 3 S, As1 and As2 each share edges with 2 Ag, and corners with 5 Ag and 2 As (As–S–As 103°). Through its 3 S, As3 shares corners with 7 Ag and 2 As (As–S–As 103°).", "The crystal lies 11 meV per atom above another structure of this formula, a measured one (COD 9008166) in space group R-3. That structure has a formation energy of −0.177 eV per atom and 22.1 Å³ per atom, and is listed with 24 atoms in its primitive cell. On its own mesh of k-points, that structure's gap is 1.8 eV in r²SCAN.", "The relaxed crystal is itself among the listed phases, one from the Materials Project, and the Materials Project or the COD lists a sample in its space group.", "No moments survive from a start with parallel spins.", "The band gap is indirect, from the zone-boundary point k = (1, 0, 0) to a point near k = (0.5, 0, −0.5). At their nearest, the two edges' k-points lie 0.25 Å⁻¹ apart. The least direct gap lies at a point near k = (0.72, 0.02, −0.64). Here k is in the reciprocal axes of the conventional cell."]}, "run_times": {"relaxation_and_ground_state": ["The learned potential PET-MAD, first guess at the structure, which DFT may not use (48 atoms): 22 s on 4 vCPUs (AMD EPYC).", "r²SCAN single point, 3 runs (48 atoms): from 39 s (15 k-points, spin-polarised) to 3.5 min (50 k-points) on 4 vCPUs, summing to 4.9 min.", "r²SCAN relaxation, 2 runs (48 atoms, 9 steps): 25 s (9 k-points) and 36 s (15 k-points) on 16 vCPUs (AMD EPYC).", "r²SCAN single point with band energies (48 atoms, 15 k-points, bands at 42 k-points): 2.1 min on 4 vCPUs (Intel Xeon 6975P-C).", "r²SCAN single point with band energies (48 atoms, 15 k-points, bands at 51 k-points): 4 s on one H100 GPU.", "r²SCAN single point with band energies (48 atoms, 15 k-points, bands at 17 k-points): 53 s on 16 vCPUs (Intel Xeon).", "Together these used 60 vCPU-minutes and 4 s of an H100."]}}